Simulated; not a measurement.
{"formula": "Ti2CoGa2", "space_group": "I4_1/amd", "property": "magnetic ground state among collinear orders", "method": {"name": "r²SCAN", "program": "dft", "known_error": "On metals with no moment on V to Ni or in an f shell in our tests, it told rightly whether a magnet has a net moment or is an antiferromagnet in 4 of 7, gave moments to 7 of 18 that have no magnetic order, and made weak magnets' moments several times too large. Its competing phases and elements may have used any of our builds. Put on one zero, their energies agreed within 0.13 meV per atom in nine of ten, but about one magnetic run in fifty ended in another state."}, "notes": ["The moments are spins alone, and a site's is that within a sphere whose radius is about 0.4 of its atom's shortest bond.", "The polarisation is averaged over about 0.1 eV.", "r²SCAN puts the magnetic metals Cr, Fe and Co too low in energy beside many of their compounds, so one that has been made can seem unstable, most of all where that element is among its competing phases."], "caution": "Some of these results are doubtful; see the notes after them.", "values": {"magnetic_order": "ferromagnetic", "kind_of_order_is_decided_in_this_method": true, "net_moment_μB_per_formula_unit": 0.63, "magnetisation_T": 0.097, "site_moments_μB": {"Ti": 0.23}, "spin_polarisation_at_fermi_level_percent": 23, "list_of_orders": [{"order": "parallel spins", "energy_meV_per_magnetic_atom": 0}, {"order": "no moments", "energy_meV_per_magnetic_atom": 8.9}]}, "structure": {"origin_choice": 2, "cell": {"a": 4.09, "c": 18.023}, "sites": [["Ti", "8e", 0, 0.25, 0.0537], ["Co", "4a", 0, 0.75, 0.125], ["Ga", "8e", 0, 0.25, 0.2021]], "relaxed_in": "r²SCAN", "starting_structure": "a calculated one from the Alexandria database"}, "ground_state": {"method": "r²SCAN", "program": "dft", "energy_above_hull_meV_per_atom": 65}, "notes_on_the_results": {"notes": ["By their coarse meshes of k-points, the list's energies can be several meV off.", "DFT often gives a metal weak moments that the real one lacks, so this one's may not be real.", "This is the lowest state found from seven collinear starts. The list's distances and energies, per Ti, are from rougher runs with fewer k-points, on the structure relaxed from parallel spins. With the two compared states relaxed and with the full k-points, the best other state lies 9.5 meV per Ti higher."]}}